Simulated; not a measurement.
{"formula": "V3Ru4Ga", "space_group": "Pmmm", "property": "optical response and colour of a metal", "method": {"name": "r²SCAN", "program": "dft", "known_error": "In our tests on 21 metals, its reflectance near 633 nm missed the measured one by 4 percentage points in the median, but by 19 to 28 in copper, TiN and AuAl₂, and in an earlier test by 38 in VN."}, "notes": ["The spectrum is that of independent particles, without local fields or spin–orbit coupling. The free electrons' damping isn't calculated, but taken as 0.1 eV. The transitions between bands are smeared by 0.1 eV, and their lifetimes, which would smooth peaks and dips, are left out.", "A reflectance is a flat surface's at normal incidence, and the colour is that of its mirror reflection in daylight. They and ε are means over polarisations. The film is free-standing and has that mean ε, and the sunlight is AM1.5G. The sphere is far smaller than the wavelength, and a value for a range is a mean over photon energy.", "These are the figures of the magnetic order that is given, and can change much with that order. The plasma energy and colour can be far off if the moments are false.", "The lowest plasmon is taken as the first energy at which ε₁ rises through zero with an ε₂ under 2, or under 5 if that zero is sharp. The strongest peak of energy loss can lie far higher. Over 8 eV ε₁ often grazes zero, so the plasmon can be many eV wide, and another zero could have counted. Its energy hasn't been tested against measurement.", "The remaining notes are on the crystal's structure and ground state.", "r²SCAN can give a metal moments that are too large, or that the real one lacks, and can choose the wrong order."], "structure": {"cell": {"a": 3, "b": 4.212, "c": 8.469}, "sites": [["V", "1a", 0, 0, 0], ["V", "2r", 0, 0.5, 0.252], ["Ru", "1f", 0.5, 0.5, 0], ["Ru", "1h", 0.5, 0.5, 0.5], ["Ru", "2s", 0.5, 0, 0.2455], ["Ga", "1c", 0, 0, 0.5]], "relaxed_in": "r²SCAN", "starting_structure": "a calculated one from the Alexandria database"}, "values": {"unscreened_plasma_energy_of_free_electrons_eV": 3.98, "least_unscreened_plasma_energy_over_polarisations_eV": 2.36, "polarisation_of_plasmon_and_onset": "along a", "lowest_plasmon_eV": 15.53, "interband_onset_eV": null, "reflectance_percent": {"450 nm": 61, "550 nm": 62, "633 nm": 61, "650 nm": 61}, "permittivity_at_633_nm": {"ε1": 12, "ε2": 40}, "interband_ε2": {"0.5 eV": 38, "0.75 eV": 29, "1 eV": 28, "1.25 eV": 33, "1.5 eV": 39, "2 eV": 39, "3 eV": 32, "5 eV": 12}, "colour_CIELAB": {"L*": 83, "a*": -1, "b*": 0, "C*": 1}, "sunlight_absorbed_by_an_opaque_piece_percent": 39, "daylight_through_a_10_nm_film_percent": 10, "width_of_hyperbolic_range_eV": 0.0, "absorption_of_a_small_sphere_in_water_um2_per_um3": {"400 to 700 nm": 7.0, "700 to 1350 nm": 2.6}, "mean_interband_ε2_from_800_to_2500_nm": 32}, "ground_state": {"method": "r²SCAN", "program": "dft", "energy_above_hull_meV_per_atom": 42, "magnetic_order": "ferromagnetic"}, "notes_on_the_results": {"notes": ["The free electrons' plasma energy is 3.98 eV (4.7 along a, 4.5 along b and 2.4 along c). The plasmon is given for light polarised along a, where the crystal conducts best. That polarisation's ε₁ first rises through zero at 0.81 eV, but with an ε₂ of 35 that is too damped to count as a plasmon. The lowest zero that is sharp, or has little loss, is the plasmon at 15.53 eV.", "Up to 8 eV, the mean ε₂ of the transitions between bands has a local peak of 41 at 1.8 eV. For light polarised along a, the ε₂ of the transitions between bands is already over 1 at 0.3 eV, the lowest energy that is looked at, so no onset is given. A clear window, in which it stays under 1 just above the plasmon, is looked for only where the plasmon lies under 5 eV.", "At 633 nm, depending on the polarisation, it reflects 58% along a, 61% along b and 63% along c, a contrast of 5 points.", "The absorption of a small sphere of it in water has no strong, clear peak between 0.5 and 5 eV, but rises to 39 μm² per μm³ by 5 eV. The sphere's plasmon needs ε₁ near −3.5 and a small ε₂.", "From 0.36 eV to 0.80 eV, ε₁ is negative for one polarisation and positive for another, and that is the widest of several such stretches. But to count as hyperbolic it has to be larger in size than ε₂ in both, and no such range is 0.05 eV wide. Within that stretch it comes nearest at 0.69 eV, where ε is −12 + 40i along a, −13 + 27i along b and 18 + 41i along c."]}, "run_times": {"this_property": ["r²SCAN single point with independent-particle optics (8 atoms, 768 k-points, 135 bands, k·p interpolation between the k-points, spin-polarised): 91 s on 16 vCPUs (AMD EPYC)."]}}